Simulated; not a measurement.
{"formula": "SrCrThN4", "space_group": "P2_1/m", "property": "electric field gradients and quadrupole couplings", "method": {"name": "r²SCAN", "program": "dft", "known_error": "In our tests on 74 crystals, 83 quadrupole couplings of various elements lay typically 10% from the measured ones, and within 25% four times in five, though small ones can be far off."}, "notes": ["The gradients are for atoms at rest. Vzz is the tensor's principal value of largest size. A coupling is the size of eQVzz/h, for the isotope's tabulated quadrupole moment Q (Stone, IAEA, INDC(NDS)-0833, 2021). A site's number counts its element's sites in the structure's order.", "Spin–orbit coupling is left out, which can move the gradients at and beside Th. In our tests it moved some heavy elements' by next to nothing, and Bi's in Bi₂Se₃ by over half.", "We haven't compared a gradient at Th with measurement, so the known error doesn't cover it.", "The remaining notes are on the crystal's structure and ground state.", "The gap in r²SCAN is typically 20 to 30% too narrow, by our tests."], "caution": "Some of these results are doubtful; see the notes after them.", "values": {"sites": {"Sr": {"Vzz_1e21_V_per_m2": 4.52, "asymmetry": 0.77, "isotope": "87Sr", "quadrupole_coupling_size_MHz": 33.3, "highest_NQR_line_MHz": 5.28}, "Cr": {"Vzz_1e21_V_per_m2": -4.93, "asymmetry": 0.1, "isotope": "53Cr", "quadrupole_coupling_size_MHz": 17.9, "highest_NQR_line_MHz": 8.95}, "Th": {"Vzz_1e21_V_per_m2": 30.8, "asymmetry": 0.6, "isotope": "229Th", "quadrupole_coupling_size_MHz": 2318, "highest_NQR_line_MHz": 655}, "N1": {"Vzz_1e21_V_per_m2": 1.0, "asymmetry": 0.38, "Vzz_axis": "along b", "isotope": "14N", "quadrupole_coupling_size_MHz": 0.492, "highest_NQR_line_MHz": 0.416}, "N2": {"Vzz_1e21_V_per_m2": -0.48, "asymmetry": 0.91, "Vzz_axis": "towards a neighbouring Cr", "isotope": "14N", "quadrupole_coupling_size_MHz": 0.238, "highest_NQR_line_MHz": 0.232}, "N3": {"Vzz_1e21_V_per_m2": -1.07, "asymmetry": 0.49, "Vzz_axis": "at 19° to its shortest bond (to Cr)", "isotope": "14N", "quadrupole_coupling_size_MHz": 0.529, "highest_NQR_line_MHz": 0.462}}}, "structure": {"cell": {"a": 5.868, "b": 5.501, "c": 7.142, "beta": 106.24}, "sites": [["Sr", "2e", 0.2144, 0.25, 0.4254], ["Cr", "2e", 0.7271, 0.25, 0.8091], ["Th", "2e", 0.2671, 0.25, 0.9419], ["N", "2e", 0.9038, 0.25, 0.0458], ["N", "2e", 0.9233, 0.25, 0.6664], ["N", "4f", 0.4603, 0.5056, 0.219]], "relaxed_in": "r²SCAN", "starting_structure": "a calculated one from the Alexandria database"}, "ground_state": {"method": "r²SCAN", "program": "dft", "energy_above_hull_meV_per_atom": 41, "magnetic_order": "none"}, "notes_on_the_results": {"notes": ["By Löwdin's projections, N1's p orbital along the axis of Vzz holds 1.33 electrons, and the two across it 1.33 each on average; N2's p orbital along the axis of Vzz holds 1.34 electrons, and the two across it 1.36 each on average; N3's p orbital along the axis of Vzz holds 1.32 electrons, and the two across it 1.34 each on average. These counts move charge from anions to cations, so they compare only between sites with like neighbours, and to about 0.03 electron. In our tests an imbalance of under 0.2 electron followed the gradient poorly.", "Where the asymmetry is near 1, Vzz's sign and axis say little."]}, "run_times": {"this_property": ["r²SCAN single point with electric field gradients (14 atoms, 200 k-points): 7 s on 16 vCPUs (Intel Xeon).", "r²SCAN single point (14 atoms, 200 k-points): 11 s on 16 vCPUs (Intel Xeon).", "Together these used 4.8 vCPU-minutes."]}}